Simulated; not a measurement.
{"formula": "ZnTe", "space_group": "F-43m", "property": "point defect", "of": {"defect": "Ni on Zn's site"}, "method": {"name": "HSE06 supercell at one k-point, with the atoms held where r²SCAN+rVV10 left them after a search in PBEsol, and corrected for its size", "program": "VASP 6.6.1, with our DFT code for the band gap and the permittivities, and pydefect 0.10.1 for the correction", "known_error": "Twelve levels of V to Ni in five semiconductors, none an oxide or halide, lay 0.2 eV too near the valence band on average and up to 0.75."}, "notes": ["Charges from +2 to −2 were calculated, in a supercell of 54 atoms whose images lie 12.9 Å apart. There, at one mean-value k-point, away from Γ, VASP relaxed 21 defect structures with PBEsol, and then, with r²SCAN+rVV10, the best at each charge that the defect held. A relaxation stops, often at its first step in the second functional, once it is predicted to gain under 4 meV more in the first or 8 meV in the second, and that gain is counted. One that runs out of steps may have up to 50 meV left. The size correction (after Kumagai and Oba) uses a static permittivity of 10.3.", "Where Ni has a partly filled d or f shell, its levels are less sure, since its structures and spins are r²SCAN's, and a hybrid too can misplace such a shell.", "An electron that might trap itself beside it wasn't sought. Only the nearest neighbours are listed, so longer bonds may be left out.", "The remaining notes are on the crystal's structure and ground state.", "The gap in r²SCAN+rVV10 is typically 20 to 30% too narrow, by our tests.", "With spin–orbit coupling a gap in r²SCAN+rVV10 is usually too narrow, so it needn't be nearer the real one than the gap without."], "values": {"host_band_gap_eV": 2.32, "stable_charges": [0, -1], "transition_levels": [{"charges": "0/-1", "above_valence_band_eV": 1.05, "below_conduction_band_eV": 1.27}]}, "structure": {"cell": {"a": 6.082}, "sites": [["Zn", "4a", 0, 0, 0], ["Te", "4c", 0.25, 0.25, 0.25]], "relaxed_in": "r²SCAN+rVV10", "starting_structure": "a calculated one from the Materials Project"}, "ground_state": {"method": "r²SCAN+rVV10", "program": "our DFT code", "energy_above_hull_meV_per_atom": 0, "magnetic_order": "none"}, "notes_on_the_results": {"notes": ["VASP then ran HSE06 on four of the defect's structures and on the perfect cell, with the atoms held. Those are the states that were stable in r²SCAN or might become so, and the hybrid hasn't tested any other charge. The valence-band top is the perfect cell's highest level, moved by r²SCAN's step from its k-point to the true top, and the gap of 2.3 eV is HSE06's by our DFT code. These values leave out spin–orbit coupling, which narrows the ground state's gap by 0.28 eV.", "As the Fermi level rises through the gap, the defect's charge goes from 0 to −1. (0/−1) lies 1.05 eV above the valence-band top and 1.27 eV below the conduction-band bottom. No positive state was found to be stable in the gap.", "Counting from the valence-band top, the study from r²SCAN+rVV10's energies, in the same gap, has (0/−1) at 1.13 eV; (−1/−2) at 2.17 eV.", "At a charge of 0, with two unpaired electrons and 83% of the atoms' spin on one Ni, it has 4 Te at 2.56 to 2.59 Å, where Zn had 4 Te at 2.63 Å. At a charge of −1, with one unpaired electron and 95% of the atoms' spin on one Ni, it has 4 Te at 2.54 Å, where Zn had 4 Te at 2.63 Å.", "In HSE06 some of the charge is in a band at a charge of +1, so that state is left out.", "The remaining notes are on the crystal's structure and ground state.", "The crystal's relaxation began in space group P3_1 with 6 atoms in the primitive cell, and ended within 0.03 Å of the higher symmetry of space group F-43m."]}, "run_times": {"this_property": ["Our DFT code, r²SCAN single point, 2 runs (2 atoms): 4 s (6×6×6 k-mesh) and 6 s (9×9×9 k-mesh) on 4 vCPUs.", "Our DFT code, r²SCAN single point with band energies, 3 runs (2 atoms): from 5 s (7×7×7 k-mesh, bands at 4 k-points) to 7 s (6×6×6 k-mesh, bands at 45 k-points) on 4 vCPUs (AMD EPYC), summing to 18 s.", "Our DFT code, HSE06 single point with band energies (2 atoms, 6×6×6 k-mesh, bands at 3 k-points): 13 s on 16 vCPUs (AMD EPYC).", "Our DFT code, r²SCAN DFPT Γ-point phonons, permittivity and Born charges with their ground state (2 atoms, 7×7×7 k-mesh, further k-points of its own for the field's response): 16 s on 4 vCPUs (AMD EPYC).", "pydefect, finite-size charge corrections, 26 runs: 2 to 4 s each on 4 vCPUs, summing to 61 s.", "Its runs, timed or not, include those on the perfect crystal, and the semilocal search for the defect's structures."]}}